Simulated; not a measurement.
{"formula": "ZrVO4", "space_group": "P2/c", "property": "Bader charges", "method": {"name": "r²SCAN+U (U = 1 eV on V), with Bader's analysis of the density", "program": "our DFT code", "known_error": "In our tests on over 100 crystals, our DFT code's and VASP's mean charges of an element differed by 0.01 e in the median, and by about 0.3 e at most, in perchlorates, where our DFT code's match a calculation with all the electrons."}, "notes": ["Sites are numbered by element in the order of the structure's list, and are given only where an element's atoms differ by 0.05 e or more.", "A Bader charge is not an oxidation state: in a salt it's usually smaller, and in an alloy it also counts how the atoms share the space.", "Our own script averages the atoms' charges, and gives any maximum of the density on a bond between two like atoms of a non-metal or metalloid to those atoms.", "The remaining notes are on the crystal's structure and ground state.", "r²SCAN+U can choose the wrong magnetic order, or give one to a crystal that really has none.", "A U can give moments to a compound with one d electron that really has none, as it does the metal SrVO₃, and VO₂, whose ions really pair."], "structure": {"cell": {"a": 4.865, "b": 5.153, "c": 5.022, "beta": 97}, "sites": [["Zr", "2e", 0, 0.2387, 0.25], ["V", "2f", 0.5, 0.6963, 0.25], ["O", "4g", 0.2377, 0.0811, 0.5958], ["O", "4g", 0.2548, 0.4345, 0.9836]], "relaxed_in": "r²SCAN+U (U = 1 eV on V)", "starting_structure": "a calculated one from the Alexandria database"}, "values": {"mean_charges_e": {"Zr": 2.71, "V": 2.21, "O": -1.23}, "charges_of_unlike_sites_e": {"O1": -1.2, "O2": -1.26}, "mean_basin_volumes_Å3": {"Zr": 9.7, "V": 7.1, "O": 11.4}}, "ground_state": {"method": "r²SCAN+U", "program": "our DFT code", "energy_above_hull_meV_per_atom": 2, "magnetic_order": "antiferromagnetic"}, "run_times": {"this_property": ["Our DFT code, r²SCAN+U single point with Bader charges (24 atoms, 144 k-points, spin-polarised): 25 s on 16 vCPUs (AMD EPYC)."]}}